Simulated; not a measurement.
{"material": "amorphous Si₆₈P₁₇Al₁₅ oxide", "nominal_atomic_percent": {"Al": 4.98, "O": 66.78, "P": 5.65, "Si": 22.59}, "how_its_cells_were_made": "The learned potential PET-MAD-S 1.6 cooled 6 melts of about 98 atoms (starting temperature 3900 to 4500 K) at 87 to 99 K/ps, with its pressure corrected to DFT's, to 45% of their starting temperature, and then to 300 K in a few ps. VASP, in r²SCAN+rVV10 without spin, then relaxed each glass's atoms and volume at 0 K. Springs kept the hot anions from pairing. So fast a quench leaves more disorder than a real glass has, and the composition may really crystallise or unmix.", "cell": "Number 1 of 6. One cell's values scatter about the glass's.", "atoms_in_the_cell": {"Al": 5, "O": 66, "P": 5, "Si": 23}, "structure": {"method": "A learned potential's quench, last relaxed in r²SCAN+rVV10 by our DFT code.", "cubic_cell_side_angstrom": 11.448, "positions_angstrom": {"Al": [[4.6, 5.61, 8.55], [7.95, 2.91, 11.34], [8.18, 6.18, 6.42], [2.56, 2.29, 6.59], [7.08, 6.98, 0.68]], "O": [[9.73, 4.01, 3.67], [10.65, 7.95, 0.6], [0.4, 10.29, 0.19], [2.59, 10.5, 7.23], [8.71, 1.47, 10.73], [0.75, 6.28, 6.69], [4.66, 4.57, 10.13], [1.97, 1.0, 5.56], [0.45, 3.44, 2.25], [6.0, 0.07, 11.04], [10.28, 7.76, 7.49], [11.3, 5.51, 8.89], [3.28, 2.64, 3.23], [0.81, 4.14, 11.12], [6.04, 6.57, 3.52], [3.97, 7.88, 2.48], [3.13, 5.86, 7.77], [2.26, 6.02, 2.7], [11.1, 1.82, 0.38], [1.77, 3.82, 6.67], [6.37, 8.31, 1.55], [10.93, 5.87, 2.08], [6.57, 0.21, 2.04], [8.79, 3.51, 1.28], [1.88, 11.05, 9.8], [5.96, 5.65, 0.75], [5.56, 2.06, 9.37], [10.4, 3.11, 9.68], [0.04, 9.35, 9.29], [7.19, 4.38, 3.15], [6.47, 2.3, 0.69], [4.4, 1.12, 1.25], [10.65, 9.22, 5.24], [7.51, 6.63, 7.99], [8.74, 9.9, 7.04], [0.08, 9.43, 2.69], [9.65, 5.34, 6.79], [6.98, 5.31, 5.46], [8.19, 1.89, 3.36], [7.3, 3.91, 10.09], [2.16, 2.16, 0.83], [7.46, 7.21, 10.44], [1.72, 9.95, 4.75], [5.68, 4.38, 7.95], [6.79, 11.33, 4.62], [8.5, 7.69, 5.6], [1.76, 8.16, 1.1], [10.95, 0.34, 9.75], [1.01, 7.55, 4.2], [4.37, 11.15, 9.07], [5.65, 9.06, 4.06], [2.7, 1.55, 8.17], [6.09, 9.81, 6.56], [4.19, 3.79, 1.13], [5.34, 7.09, 9.08], [6.99, 8.94, 8.82], [6.95, 11.43, 8.47], [3.42, 6.22, 0.38], [4.96, 4.49, 4.19], [2.69, 5.9, 5.17], [5.67, 2.05, 3.73], [8.54, 6.61, 1.48], [0.57, 5.09, 4.24], [4.1, 2.64, 5.84], [10.03, 5.48, 11.08], [4.14, 10.91, 5.12]], "P": [[1.64, 6.18, 4.1], [6.84, 7.42, 9.08], [6.32, 5.2, 4.11], [0.42, 10.53, 10.05], [5.88, 0.94, 0.86]], "Si": [[6.85, 1.01, 3.49], [8.48, 3.41, 2.83], [2.87, 7.12, 1.59], [2.58, 10.98, 5.66], [11.07, 4.57, 3.01], [0.75, 2.92, 0.75], [5.94, 3.63, 9.33], [7.25, 10.05, 7.66], [9.56, 8.65, 6.34], [4.45, 2.9, 4.34], [3.49, 2.46, 1.64], [0.45, 9.12, 4.24], [10.8, 6.2, 7.49], [0.34, 8.95, 1.14], [5.73, 0.46, 9.42], [2.85, 0.01, 8.53], [5.62, 10.28, 5.1], [10.27, 1.65, 10.45], [10.0, 6.49, 0.9], [5.54, 8.02, 2.86], [2.08, 5.37, 6.71], [10.99, 4.57, 10.15], [4.59, 5.08, 0.27]]}}, "density": {"method": "The volume that VASP's r²SCAN+rVV10 gave after the learned potential's quench.", "known_error": "It was 4% from the measured density (root mean square) in 45 oxide glasses and dense films.", "g_per_cm3": 2.2}, "thermal_conductivity": {"method": "Calculated by the harmonic theory of Allen and Feldman, in r²SCAN+rVV10 without spin, by our plane-wave PAW DFT code. That relaxed the cell's atoms again at its volume, to 0.003 eV/Å, and found its force constants by perturbation theory, at 500 eV and Γ. They were interpolated to 4×4×4 wavevectors, with the long-ranged forces of the Born charges. A mode's diffusivity sums its couplings to the others by the heat flux, and we gave that sum's delta function a Gaussian's standard deviation of 1.5 meV, which is four spacings of the lower half of the modes. The modes have Bose–Einstein statistics, and the structure is frozen at every temperature. Anharmonicity, the long free paths of sound waves, any electrons' heat and a film's interfaces are left out.", "known_error": "It usually reads low, and it failed its check on films. For about 55 bulk oxide glasses at room temperature, it gave a median 0.8 of the measured value, and 0.65 to 1.1 for eight in ten. About a quarter of those were measured as diffusivities, which we multiplied by our own heat capacities. For 19 oxide and nitride films the median was 0.8 too, but that range was 0.5 to 1.6, and it predicted the changes between one laboratory's films no better than assuming none. In–Zn and In–Ga–Zn oxides read 0.45 to 0.75, and no oxide of Hf or Zr could be checked. Other temperatures are nearly unchecked, and the cold values can be much lower still, as Si₃N₄'s was at 100 K.", "at_300_k_w_per_m_k": 0.857, "along_x_y_and_z_at_300_k_w_per_m_k": [0.922, 0.796, 0.855], "by_temperature_w_per_m_k": {"100 K": 0.431, "150 K": 0.596, "200 K": 0.711, "250 K": 0.794, "300 K": 0.857, "400 K": 0.945, "500 K": 1.0, "600 K": 1.04}}, "dielectric_response": {"method": "Perturbation theory in r²SCAN+rVV10 by our DFT code, on a shifted 2×2×2 mesh, with the ions' part from the harmonic modes at Γ. One soft mode can dominate that part in a cell.", "known_error": "These weren't themselves checked against measurements. In 356 oxide cells both constants were a median 2% above those of a method in VASP, whose static constant erred by about 25% against measured oxides. That one was 1.6 to 1.8 times too high for five of nine films with much La or Zr, and only 0.4 to 0.6 of the four highest measured constants, those of Nb₂O₅, SrTa₂O₆, LaLuO₃ and a bismuth borate.", "electronic_dielectric_constant": 2.13, "static_dielectric_constant": 3.82, "mean_born_charges_e": {"Al": 2.59, "O": -1.57, "P": 3.52, "Si": 3.19}}, "run_times": ["r²SCAN+rVV10 relaxation, perturbation theory with a field and Allen–Feldman sums in our DFT code (99 atoms): 443 s on 16 vCPUs (AMD EPYC)."]}